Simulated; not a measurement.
{"material": "amorphous SiO₂/largely crystalline HfO₂ with an oxide layer of 50% Ce and 50% Cs, at 3.6×10¹⁴ cations/cm²", "family": "thinner and thicker dipole layers between amorphous silica and largely crystalline hafnia", "design": {"dopant": "Ce", "codopant": "Cs", "share": 50, "cations": 4}, "added_cations_1e14_per_cm2": {"Ce": 1.81, "Cs": 1.81}, "method": "Learned potentials made this structure. NEP89 quenched the two films, and PET-MAD relaxed them, and then, with every mass set to 25 u, melted the middle of the stack at 5000 K, held it at 3200 K for 4.5 ps, cooled it to 1400 K in 9 ps and then to 100 K, and relaxed it. r²SCAN at 500 eV (PAW, Γ point, dipole correction) then relaxed it for up to 12 steps, towards 0.12 eV/Å. Atoms tagged 0 stayed where the potentials put them, and those tagged 2 moved as one body. The undoped stacks' and crystalline oxides' values were calculated beforehand in the DFT code, with the same PAW files. A threshold shift is the vacuum step of a blank, which is the same stack with a layer of HfO₂, less this stack's. The blank's layer has as many cations as this one. What HSE06 adds to the blank is taken from a blank with eight. No cell was tested for whether bonds still join the silica to the hafnia.", "check_against_measurements": "At this dose the method failed its check. With La, Al and Y, mean shifts from the blank were 0.165 V off, where predicting no shift gives 0.166, though the three came out in the measured order. From the stack with no layer, which wasn't the check's zero, they were 0.05 V off. The measured values were interpolated or scaled from other doses, and the other elements and quantities are unchecked at this one. No measured shift was compared for Ce. No measured shift was compared for Cs.", "limits": "There is no silicon channel, gate metal or fixed charge, and the layer was put at the interface by hand. The potentials have no explicit long-range electrostatics. PET-MAD's energies favour large dipoles more than r²SCAN's do, so it probably exaggerates differences between layers. The slab's free faces can set its gap. The melt's height is fixed by an assumed volume for each oxide, which the added thickness mostly repeats.", "note": "This is one small glass. Its step scatters from glass to glass by 0.6 to 1.2 V, depending on the layer, so only the mean of many is a prediction. A state's shares are as the DFT code divides it among the atoms, and another division would give other shares.", "zero_of_the_shifts": "The blank only adds HfO₂ to HfO₂, which should shift nothing, yet its vacuum step lies 0.21 ± 0.05 V from that of the stack with no layer, for an unknown cause. So the zero of these shifts is unsure by about that much, and those from the blank were mostly more negative than the measured ones.", "threshold_shift_of_all_cells_V": {"mean": -0.886, "standard_error": 0.075, "cells": 119, "mean_from_the_stack_with_no_layer": -0.658}, "r2SCAN": {"vacuum_step_hafnia_less_silica_eV": -1.282, "slab_gap_eV": 1.554, "highest_filled_state_shares": {"Si": 0.0, "O": 0.84, "Hf": 0.03, "Cs": 0.0, "Ce": 0.13}, "lowest_empty_state_shares": {"Si": 0.0, "O": 0.04, "Hf": 0.0, "Cs": 0.0, "Ce": 0.95}, "threshold_shift_V": -0.691, "largest_force_left_eV_per_angstrom": 0.057, "dopants": {"Ce": {"effective_coordination_number": 3.73, "oxygen_bond_angstrom": 2.149, "share_of_its_oxygens_on_Si": 0.11, "share_of_its_oxygens_on_Hf": 0.78}, "Cs": {"effective_coordination_number": 6.85, "oxygen_bond_angstrom": 3.154, "share_of_its_oxygens_on_Si": 0.5, "share_of_its_oxygens_on_Hf": 0.5}}, "Si_O_Si_bridges": 47, "oxygens_on_one_Si": 2, "O_O_bonds": 0}, "structure_from_the_learned_potentials": {"cell_angstrom": [10.5, 10.5, 28.0], "elements": "Si O O O O O Si Si Si O O Si O O O O Si O Si O O Si Si O O O Si O O Si O O Si Si O Si O Si O O Si Si Si O O O O O Si O O O O O O O O O Si O O O Si O Si O Si O O O Si O Hf Hf Hf O O O O O O O O O O O O Hf Hf Hf O O Hf Hf Hf O Hf Hf O Hf Hf O O O O O Hf O O O Hf Hf O Hf O O O Hf O Hf O O O O O O O O Hf O O O O O O Hf Hf Hf O Hf O O O O O O O O Cs O Cs Ce Ce", "tags": "111000101110100101011000000101000111100011001001010100101011011010010101222211222112211111121122212121211122111121112212211112222212212122211122111111111", "positions_angstrom": [[9.316, 5.709, 11.292], [8.977, 5.391, 9.752], [4.279, 10.265, 9.723], [1.648, 9.165, 5.5], [3.771, 7.743, 5.122], [7.476, 1.032, 5.763], [1.495, 2.534, 12.921], [8.667, 5.42, 8.177], [6.563, 5.127, 11.62], [0.475, 3.121, 13.996], [6.509, 4.047, 10.39], [5.131, 8.196, 5.909], [1.32, 0.907, 12.686], [7.151, 5.95, 8.057], [3.136, 3.356, 7.066], [6.398, 6.701, 11.195], [9.757, 3.975, 6.154], [6.3, 6.535, 15.242], [4.71, 3.02, 7.038], [4.442, 2.696, 11.147], [1.757, 4.39, 9.211], [0.182, 9.459, 6.116], [2.316, 7.725, 5.819], [6.136, 0.165, 7.786], [9.752, 8.157, 5.779], [8.655, 4.036, 7.343], [6.038, 0.501, 6.226], [2.207, 9.471, 11.245], [9.465, 2.635, 5.349], [1.571, 4.445, 10.816], [4.958, 1.707, 6.1], [1.26, 6.576, 5.399], [10.224, 6.617, 5.964], [3.664, 9.074, 10.651], [3.057, 3.012, 13.274], [5.654, 2.702, 10.078], [2.069, 5.268, 15.69], [5.891, 5.716, 7.068], [1.317, 1.88, 8.367], [0.708, 3.971, 6.871], [5.877, 10.44, 9.356], [3.972, 3.844, 12.199], [0.189, 0.71, 8.526], [9.818, 6.382, 7.536], [7.456, 8.858, 12.445], [0.458, 9.828, 7.692], [9.933, 0.17, 5.4], [6.422, 1.266, 10.166], [9.016, 1.282, 6.117], [1.238, 2.966, 11.364], [6.062, 6.858, 5.894], [0.223, 0.425, 10.108], [9.345, 1.273, 7.737], [4.539, 5.926, 7.959], [3.549, 7.705, 9.778], [2.402, 7.455, 7.429], [10.084, 9.615, 12.106], [9.585, 5.311, 5.226], [0.858, 10.376, 11.499], [2.978, 4.92, 11.47], [4.741, 8.423, 7.48], [4.796, 8.758, 11.813], [9.052, 8.518, 12.706], [5.104, 2.772, 8.582], [6.339, 8.32, 11.385], [5.697, 9.625, 5.403], [1.774, 3.389, 7.936], [0.375, 5.331, 11.435], [5.662, 4.224, 6.468], [6.447, 3.073, 14.315], [3.788, 7.325, 8.236], [6.608, 9.11, 9.968], [4.39, 4.351, 22.438], [7.89, 9.604, 22.456], [6.14, 1.687, 21.341], [7.89, 0.572, 21.064], [2.725, 7.193, 19.201], [5.936, 9.494, 18.735], [6.142, 8.309, 22.825], [4.391, 3.098, 20.853], [7.894, 8.353, 20.871], [0.963, 5.661, 18.021], [1.965, 9.608, 18.789], [6.138, 5.498, 22.87], [6.137, 0.253, 22.877], [5.23, 2.522, 16.896], [0.842, 2.822, 17.221], [2.994, 5.952, 17.325], [3.908, 9.015, 18.758], [6.15, 7.856, 16.594], [6.805, 7.135, 18.631], [4.39, 0.571, 21.056], [8.331, 5.722, 18.302], [1.096, 3.776, 18.943], [4.389, 9.605, 22.453], [0.89, 0.572, 21.057], [0.89, 4.353, 22.443], [8.125, 2.532, 18.509], [4.392, 8.351, 20.869], [5.815, 0.612, 17.329], [7.888, 4.351, 22.441], [9.489, 4.203, 18.934], [2.64, 0.255, 22.874], [5.295, 4.739, 12.588], [6.121, 1.921, 19.22], [3.036, 4.435, 18.773], [2.642, 6.941, 21.35], [9.636, 3.059, 22.816], [3.928, 0.127, 17.609], [0.914, 7.896, 16.673], [4.902, 3.565, 18.559], [0.826, 7.846, 18.683], [9.643, 8.312, 22.826], [7.978, 9.089, 18.82], [9.869, 1.658, 19.237], [8.177, 8.378, 16.935], [7.89, 5.827, 21.058], [9.639, 1.69, 21.345], [4.776, 5.088, 17.127], [9.641, 6.942, 21.351], [2.642, 5.5, 22.871], [10.006, 9.509, 18.384], [7.828, 0.484, 17.947], [9.478, 7.155, 19.272], [4.129, 7.79, 17.144], [2.641, 3.06, 22.809], [0.885, 3.099, 20.859], [9.641, 0.254, 22.878], [2.64, 1.688, 21.339], [7.889, 3.099, 20.856], [8.834, 5.575, 16.417], [9.64, 5.5, 22.871], [0.892, 5.824, 21.057], [9.379, 8.528, 14.273], [0.89, 8.35, 20.869], [9.948, 9.041, 16.142], [0.89, 9.606, 22.452], [6.141, 6.942, 21.349], [6.139, 3.057, 22.81], [0.876, 0.745, 18.166], [6.838, 4.317, 18.501], [8.293, 2.926, 16.605], [4.391, 5.824, 21.052], [2.64, 8.312, 22.823], [0.421, 0.242, 16.236], [8.114, 4.984, 12.169], [6.001, 9.728, 15.88], [2.257, 1.901, 19.219], [3.242, 10.027, 14.737], [9.31, 7.228, 11.788], [8.478, 1.254, 13.948], [6.545, 4.309, 15.697], [0.189, 4.407, 15.873]]}, "structure_after_r2SCAN": {"cell_angstrom": [10.5, 10.5, 28.0], "elements": "Si O O O O O Si Si Si O O Si O O O O Si O Si O O Si Si O O O Si O O Si O O Si Si O Si O Si O O Si Si Si O O O O O Si O O O O O O O O O Si O O O Si O Si O Si O O O Si O Hf Hf Hf O O O O O O O O O O O O Hf Hf Hf O O Hf Hf Hf O Hf Hf O Hf Hf O O O O O Hf O O O Hf Hf O Hf O O O Hf O Hf O O O O O O O O Hf O O O O O O Hf Hf Hf O Hf O O O O O O O O Cs O Cs Ce Ce", "tags": "111000101110100101011000000101000111100011001001010100101011011010010101222211222112211111121122212121211122111121112212211112222212212122211122111111111", "positions_angstrom": [[9.327, 5.61, 11.245], [9.014, 5.235, 9.719], [4.285, 10.224, 9.717], [1.648, 9.165, 5.5], [3.771, 7.743, 5.122], [7.476, 1.032, 5.763], [1.558, 2.383, 12.888], [8.667, 5.42, 8.177], [6.568, 5.066, 11.641], [0.468, 2.887, 13.936], [6.536, 3.991, 10.405], [5.131, 8.196, 5.909], [1.408, 0.766, 12.647], [7.151, 5.95, 8.057], [3.136, 3.356, 7.066], [6.382, 6.631, 11.177], [9.757, 3.975, 6.154], [6.266, 5.807, 15.15], [4.71, 3.02, 7.038], [4.432, 2.65, 11.109], [1.757, 4.366, 9.228], [0.182, 9.459, 6.116], [2.316, 7.725, 5.819], [6.136, 0.165, 7.786], [9.752, 8.157, 5.779], [8.655, 4.036, 7.343], [6.038, 0.501, 6.226], [2.206, 9.354, 11.191], [9.465, 2.635, 5.349], [1.584, 4.36, 10.838], [4.958, 1.707, 6.1], [1.26, 6.576, 5.399], [10.224, 6.617, 5.964], [3.688, 9.026, 10.643], [3.084, 2.91, 13.262], [5.667, 2.665, 10.074], [2.164, 4.692, 15.638], [5.891, 5.716, 7.068], [1.317, 1.88, 8.367], [0.708, 3.971, 6.871], [5.882, 10.404, 9.352], [3.988, 3.767, 12.2], [0.189, 0.71, 8.526], [9.818, 6.382, 7.536], [7.496, 8.763, 12.383], [0.458, 9.828, 7.692], [9.933, 0.17, 5.4], [6.43, 1.226, 10.151], [9.016, 1.282, 6.117], [1.294, 2.859, 11.343], [6.062, 6.858, 5.894], [0.226, 0.368, 10.104], [9.345, 1.273, 7.737], [4.539, 5.926, 7.959], [3.577, 7.654, 9.781], [2.402, 7.455, 7.429], [10.133, 9.494, 12.124], [9.585, 5.311, 5.226], [0.879, 10.269, 11.47], [2.976, 4.853, 11.504], [4.741, 8.423, 7.48], [4.821, 8.706, 11.799], [9.079, 8.35, 12.589], [5.104, 2.772, 8.582], [6.35, 8.249, 11.344], [5.697, 9.625, 5.403], [1.774, 3.389, 7.936], [0.368, 5.21, 11.472], [5.662, 4.224, 6.468], [6.513, 2.641, 13.972], [3.788, 7.325, 8.236], [6.601, 9.051, 9.929], [4.392, 3.546, 22.335], [7.893, 8.798, 22.353], [6.142, 0.882, 21.238], [7.892, -0.234, 20.96], [2.706, 6.432, 19.108], [5.924, 8.749, 18.635], [6.144, 7.504, 22.722], [4.394, 2.293, 20.75], [7.896, 7.548, 20.767], [0.983, 4.913, 17.932], [1.941, 8.812, 18.64], [6.14, 4.693, 22.767], [6.139, -0.553, 22.774], [5.206, 1.746, 16.777], [0.821, 2.155, 17.099], [3.079, 5.192, 17.323], [3.9, 8.258, 18.681], [6.128, 7.105, 16.494], [6.748, 6.366, 18.646], [4.392, -0.234, 20.953], [8.23, 4.93, 18.334], [1.077, 3.0, 18.849], [4.392, 8.8, 22.35], [0.892, -0.233, 20.953], [0.892, 3.547, 22.34], [8.107, 1.746, 18.417], [4.395, 7.546, 20.766], [5.789, -0.16, 17.205], [7.891, 3.546, 22.338], [9.483, 3.436, 18.85], [2.642, -0.55, 22.771], [5.302, 4.658, 12.593], [6.103, 1.094, 19.114], [3.031, 3.65, 18.72], [2.644, 6.136, 21.247], [9.639, 2.254, 22.713], [3.909, -0.644, 17.518], [0.696, 7.115, 16.525], [4.873, 2.736, 18.48], [0.786, 7.08, 18.552], [9.645, 7.506, 22.723], [7.939, 8.331, 18.759], [9.874, 0.895, 19.133], [8.108, 7.622, 16.881], [7.893, 5.021, 20.955], [9.642, 0.884, 21.242], [4.827, 4.317, 17.111], [9.644, 6.137, 21.248], [2.644, 4.695, 22.768], [9.974, 8.761, 18.313], [7.831, -0.29, 17.794], [9.47, 6.369, 19.177], [4.124, 7.032, 17.082], [2.644, 2.254, 22.705], [0.888, 2.294, 20.756], [9.644, -0.551, 22.774], [2.642, 0.883, 21.236], [7.892, 2.294, 20.753], [8.722, 4.864, 16.442], [9.642, 4.694, 22.768], [0.894, 5.019, 20.954], [9.374, 8.1, 14.14], [0.893, 7.545, 20.766], [9.83, 8.395, 16.082], [0.892, 8.801, 22.349], [6.143, 6.137, 21.246], [6.141, 2.252, 22.707], [0.878, -0.018, 18.082], [6.791, 3.502, 18.517], [8.181, 2.196, 16.54], [4.394, 5.019, 20.949], [2.642, 7.507, 22.72], [0.434, -0.486, 16.167], [8.13, 4.964, 12.167], [5.938, 8.952, 15.758], [2.263, 1.119, 19.107], [3.068, 9.035, 14.662], [9.321, 7.182, 11.52], [8.669, 0.888, 14.012], [6.512, 3.575, 15.593], [0.223, 3.968, 15.893]]}, "run_times": ["melt and quench of 2 cells with the learned potential PET-MAD, 64 runs (153 atoms): 3,071 to 5,132 s each on 4 vCPUs (AMD EPYC, Intel Xeon).", "r²SCAN relaxation, 125 runs (153 atoms): 310 to 4,930 s each on 16 vCPUs (AMD EPYC, Intel Xeon).", "HSE06 single point, 4 runs (153 atoms): 398 to 984 s each on 16 vCPUs (AMD EPYC, Intel Xeon).", "r²SCAN relaxation, with no result as it passed its time limit: 21,604 s on 16 vCPUs (AMD EPYC)."]}